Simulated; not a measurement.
{"formula": "Ba4Au2AsP", "space_group": "P2/m", "property": "lattice thermal conductivity", "of": {"temperature_K": 300}, "method": {"name": "the phonons' Boltzmann equation with three-phonon, four-phonon and isotope scattering, and wave-like tunnelling between branches, on forces from r²SCAN+rVV10", "program": "The DFT code, phono3py 4.13 and FourPhonon 1.3, with our own scripts for the force constants", "known_error": "In our test of r²SCAN near 300 K on 44 crystals that are bonded in three dimensions, it lay typically 13% above single crystals' measured values and 50% above polycrystals', and one in ten was off by a factor of 2."}, "notes": ["As and P are ordered here on sites with like surroundings, over which a real sample may mix them at random. The conductivity is the ordered model's. Scattering by disorder is left out, so the disordered alloy's may be several times lower, above all where it mixes unlike masses.", "The conductivity is a mean over directions, for the perfect lattice as it is at 0 K, whether or not that survives to this temperature.", "The force constants were fitted to the forces in 178 randomly displaced supercells, with Born charges found by perturbation theory with r²SCAN.", "The strongest bonds set the cubic forces' share, which says little of a loosely held atom.", "The carriers' medians are weighted by the heat that each mode carries, and that of the free path needn't be the product of the other two. These medians follow whichever modes still carry the heat, so more scattering can raise them.", "Branches are counted from the lowest at each wavevector.", "The phonons' mesh has 1,377 wavevectors, and a listed mode's share of the heat is that of all its equivalent wavevectors together. The modes nearest Γ also stand for the longer waves that the mesh misses, so their shares, and those of the lowest frequencies, depend on the mesh.", "Tunnelling between branches is in the conductivity, and is left out of the shares of the heat and of the medians.", "An element's sites are numbered in the order in which the structure lists them.", "Wavevectors q are in the reciprocal axes of the conventional cell.", "The values leave out spin–orbit coupling.", "The remaining notes are on the crystal's structure and ground state.", "With spin–orbit coupling a gap in r²SCAN+rVV10 is usually too narrow, so it needn't be nearer the real one than the gap without."], "caution": "The crystal's structure or ground state is in some doubt; see the notes after the results.", "values": {"conductivity_W_per_m_K": 1.3, "conductivity_by_axis_W_per_m_K": {"a": 1.2, "b": 1.4, "c": 1.4}, "principal_conductivities_W_per_m_K": [1.1, 1.4, 1.4], "isotopically_pure_conductivity_W_per_m_K": 1.3, "conductivity_in_100_nm_grains_W_per_m_K": 1.1, "conductivity_by_axis_within_one_100_nm_grain_W_per_m_K": {"a": 0.98, "b": 1.2, "c": 1.2}, "frequency_below_which_heat_is_carried_in_100_nm_grains_cm-1": {"50%": 34, "90%": 81}, "percent_of_heat_by_the_lowest_three_branches_in_100_nm_grains": 57, "lattice_thermal_diffusivity_mm2_per_s": 1.2, "isochoric_heat_capacity_MJ_per_m3_K": 1.12, "heat_carriers": {"median_free_path_nm": 11, "median_speed_km_per_s": 1.3, "median_lifetime_ps": 7.7, "percent_of_heat_capacity_that_carries_half_the_heat": 3.6}, "frequency_below_which_heat_is_carried_cm-1": {"50%": 31, "90%": 73}, "percent_of_heat_by_frequency_cm-1": {"0 to 20": 25, "20 to 40": 45, "40 to 60": 13, "60 to 80": 9, "80 to 100": 3, "100 to 120": 1, "over 120": 4}, "percent_of_heat_by_branch": {"1": 24, "2": 22, "3": 17, "4": 7, "5": 2, "6": 1, "7 to 24": 27}, "modes_that_carry_the_most_heat": [{"branch": 3, "at": "q = (0, 0, 1/9)", "equivalent_wavevectors": 2, "frequency_cm-1": 13, "speed_km_per_s": 2.7, "lifetime_ps": 79, "percent_of_heat": 1.8}, {"branch": 1, "at": "q = (0, 1/17, 0)", "equivalent_wavevectors": 2, "frequency_cm-1": 6, "speed_km_per_s": 1.4, "lifetime_ps": 220, "percent_of_heat": 1.1}, {"branch": 1, "at": "q = (0, 1/17, 1/9)", "equivalent_wavevectors": 4, "frequency_cm-1": 8, "speed_km_per_s": 1.3, "lifetime_ps": 120, "percent_of_heat": 1.1}, {"branch": 3, "at": "q = (0, 1/17, 0)", "equivalent_wavevectors": 2, "frequency_cm-1": 12, "speed_km_per_s": 2.9, "lifetime_ps": 45, "percent_of_heat": 1.1}, {"branch": 3, "at": "q = (1/9, 0, 0)", "equivalent_wavevectors": 2, "frequency_cm-1": 12, "speed_km_per_s": 2.3, "lifetime_ps": 57, "percent_of_heat": 1.0}, {"branch": 2, "at": "q = (0, 1/17, 1/9)", "equivalent_wavevectors": 4, "frequency_cm-1": 12, "speed_km_per_s": 2.5, "lifetime_ps": 28, "percent_of_heat": 0.9}, {"branch": 2, "at": "q = (1/9, 1/17, 0)", "equivalent_wavevectors": 4, "frequency_cm-1": 12, "speed_km_per_s": 2.5, "lifetime_ps": 27, "percent_of_heat": 0.9}, {"branch": 3, "at": "q = (1/9, 1/17, −1/9)", "equivalent_wavevectors": 4, "frequency_cm-1": 20, "speed_km_per_s": 3.0, "lifetime_ps": 18, "percent_of_heat": 0.8}], "heat_capacity_weighted_anharmonic_linewidth_percent_of_frequency": 2.8, "cubic_forces_at_classical_thermal_displacements_percent_of_harmonic": 23, "four_phonon_percent_of_heat_carrying_phonons_scattering": 9, "tunnelling_percent_of_conductivity": 8}, "structure": {"cell": {"a": 7.964, "b": 4.74, "c": 8.211, "beta": 110.1}, "sites": [["Ba", "2m", 0.2737, 0, 0.7541], ["Ba", "2n", 0.2749, 0.5, 0.2619], ["Au", "1a", 0, 0, 0], ["Au", "1f", 0, 0.5, 0.5], ["As", "1e", 0.5, 0.5, 0], ["P", "1g", 0.5, 0, 0.5]], "relaxed_in": "r²SCAN+rVV10", "starting_structure": "a calculated one from the Alexandria database"}, "ground_state": {"method": "r²SCAN+rVV10", "program": "dft", "energy_above_hull_meV_per_atom": 90, "magnetic_order": "none"}, "notes_on_the_results": {"notes": ["The direction of the lowest principal value lies 4° from the normal to b and c.", "The conductivity would be 10% higher without four-phonon scattering, and unchanged in the relaxation-time approximation.", "Our own correction for the longest sound waves, which phono3py's mesh samples poorly, gives 6% of the conductivity.", "The grains' walls are taken to scatter every phonon. The conductivity in grains includes 0.10 W/(m K) of tunnelling, which was calculated again with the walls' scattering added to the modes' widths. The values by axis within one grain include tunnelling.", "Tunnelling isn't calculated again for the mean values without four-phonon scattering and with one isotope of each element, but is held at 0.10 W/(m K).", "By the fitted force constants, the lowest optical mode at Γ is 23 cm⁻¹, with 49% of its kinetic energy on Au (27% on Au1 and 22% on Au2) and 41% on Ba (22% on Ba2 and 19% on Ba1); and the lowest mode of the waves that double the cell, at q = (1/2, 0, 1/2), is 18 cm⁻¹, with 44% of its kinetic energy on Au (44% on Au2), 43% on Ba (36% on Ba1) and 13% on As. Under 40 cm⁻¹ the fit can be off by tens of cm⁻¹, and can hide a weak instability. A mode can be low because its atoms are heavy, so these shares needn't show which atom is held most loosely.", "A separate calculation of its harmonic spectrum, by frozen waves, found no imaginary mode at its own wavevectors.", "The remaining notes are on the crystal's structure and ground state.", "At its size, the gap in r²SCAN+rVV10 is typically 20 to 40% too narrow, by our tests, and can be under half the real one."]}, "run_times": {"this_property": ["Drawing of randomly displaced supercells: 1 s on 4 vCPUs (AMD EPYC).", "r²SCAN+rVV10 single point, 116 runs: from 9 s to 26 s (both of those: 40 atoms, 4 k-points) on 16 vCPUs, summing to 30 min.", "r²SCAN+rVV10 single point, 66 runs: from 22 s (24 atoms, 2×2×2 k-mesh) to 31 s (32 atoms, 4 k-points) on 4 vCPUs (AMD EPYC), summing to 29 min.", "r²SCAN DFPT permittivity and Born charges with their ground state (8 atoms, 140 k-points, further k-points of its own for the field's response): 53 s on 16 vCPUs (AMD EPYC).", "phono3py and FourPhonon, phonon Boltzmann transport with three-phonon scattering and randomly sampled four-phonon processes, after a fit of force constants to given forces (8 atoms, 1,377 three-phonon q-points): 5.7 min on 16 vCPUs (AMD EPYC).", "Together these used 12 vCPU-hours."]}}